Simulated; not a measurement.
{"formula": "Sr6Ir2In", "space_group": "Immm", "property": "Bader charges", "method": {"name": "r²SCAN, with Bader's analysis of the density", "program": "our DFT code", "known_error": "In our tests on over 100 crystals, our DFT code's and VASP's mean charges of an element differed by 0.01 e in the median, and by about 0.3 e at most, in perchlorates, where our DFT code's match a calculation with all the electrons."}, "notes": ["Sites are numbered by element in the order of the structure's list, and are given only where an element's atoms differ by 0.05 e or more.", "A Bader charge is not an oxidation state: in a salt it's usually smaller, and in an alloy it also counts how the atoms share the space.", "Our own script averages the atoms' charges, and gives any maximum of the density on a bond between two like atoms of a non-metal or metalloid to those atoms.", "Electrons between the atoms, as in an electride, count as an atom's unless the density has a maximum there.", "The values leave out spin–orbit coupling.", "The remaining notes are on the crystal's structure and ground state.", "r²SCAN can give a metal moments that are too large, or that the real one lacks, and can choose the wrong order."], "values": {"mean_charges_e": {"Sr": 1.13, "Ir": -1.98, "In": -2.17}, "charges_of_unlike_sites_e": {"Sr1": 1.09, "Sr2": 1.11, "Sr3": 1.19, "Ir1": -1.91, "Ir2": -2.06, "In1": -2.35, "In2": -1.99}, "mean_basin_volumes_Å3": {"Sr": 24.9, "Ir": 40.3, "In": 63.7}, "electrons_outside_the_atoms_per_formula_unit": 0.64}, "structure": {"cell": {"a": 10.417, "b": 10.357, "c": 11.369}, "sites": [["Sr", "8l", 0, 0.2914, 0.232], ["Sr", "8m", 0.1908, 0, 0.1751], ["Sr", "8n", 0.2903, 0.3166, 0], ["Ir", "4g", 0, 0.1239, 0], ["Ir", "4i", 0, 0, 0.3897], ["In", "2b", 0, 0.5, 0.5], ["In", "2d", 0.5, 0, 0.5]], "relaxed_in": "r²SCAN", "starting_structure": "a calculated one from the Alexandria database"}, "ground_state": {"method": "r²SCAN", "program": "our DFT code", "energy_above_hull_meV_per_atom": 62, "magnetic_order": "ferromagnetic"}, "notes_on_the_results": {"notes": ["The density has maxima away from the nuclei, whose 0.64 electrons per formula unit belong to no atom.", "The basins leave out 4% of the cell, where the density is under 0.001 electrons per bohr³ or belongs to no atom.", "The remaining notes are on the crystal's structure and ground state.", "Spin–orbit coupling takes the ground state's density of states at the Fermi level from 0.39 to 0.51 per eV per atom."]}, "run_times": {"this_property": ["Our DFT code, r²SCAN single point with Bader charges (18 atoms, 192 k-points, spin-polarised): 2.2 min on 16 vCPUs (Intel Xeon)."]}}